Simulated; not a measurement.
{"formula": "HfMoO4", "space_group": "C2/m", "property": "orbital make-up of the electronic states", "method": {"name": "r²SCAN+U (U = 2.7 eV on Mo), with Löwdin's projections of the states", "program": "our DFT code", "known_error": "In our tests on eleven compounds of Cr to Ni, VASP's U, which acts on other orbitals than our DFT code's, gave the d states 1 to 9 points more of the valence edge, in one made the lowest empty state another band's, and moved the d states' centre up by up to 0.4 eV and the anion's p down by up to 0.6 in the five where those were compared, while another choice of orbitals often changes a share by 10 to 60% of itself."}, "notes": ["Our DFT code projects the states on free atoms' orbitals, made orthogonal by Löwdin's method, and our own script averages over energy, so counts and shares are approximate.", "A shell's centre is the mean energy of the middle 80% of its filled states, over all its element's atoms, and its marks are the means around their 10% and 90% points. Its count includes its share of the bonds, so a formally empty shell has one too.", "What a shell has below the lowest energy that is counted, as in the 2s bands of N, O and F, is left out, so its count can be short.", "Energies are from the valence-band top, and states are counted down to −12 eV. A shell may have gaps between its marks, so its centre is a mean and needn't be a level. Weight in a distant band can pull a mark far out, and the centre too.", "The U lowers the filled states of the shell that it acts on and raises the empty ones, so these figures depend on its size.", "The shares of the highest filled and the lowest empty state are means over any states that are degenerate with them. Those within 0.3 eV can differ, since a flatter band nearby can outweigh that state.", "The rest of the states lies in shells that aren't named, such as most elements' outer s, or in no orbital, as between the atoms. Most metals' empty p shells aren't projected on, so their neighbours' counts and shares take in part of that weight.", "These states are calculated without spin–orbit coupling, which would split Hf 5d.", "The remaining notes are on the crystal's structure and ground state.", "The gap in r²SCAN+U may be too narrow, but a U on Mo or W can also open a gap in a crystal that is really a metal.", "r²SCAN+U can choose the wrong magnetic order, or give one to a crystal that really has none.", "With a U, an order of the d orbitals can distort a crystal far more than it really does."], "caution": "The crystal's structure or ground state is in some doubt; see the notes after the results.", "structure": {"cell": {"a": 6.747, "b": 6.711, "c": 3.216, "beta": 91.38}, "sites": [["Hf", "2a", 0, 0, 0], ["Mo", "2d", 0, 0.5, 0.5], ["O", "4h", 0, 0.1975, 0.5], ["O", "4i", 0.3098, 0, 0.0119]], "relaxed_in": "r²SCAN+U (U = 2.7 eV on Mo)", "starting_structure": "a calculated one from the Alexandria database"}, "values": {"filled_shells": {"Hf 5d": {"electrons_per_atom": 1.6, "centre_eV": -4.64, "lower_mark_eV": -6.1, "upper_mark_eV": -2.4}, "Mo 4d": {"electrons_per_atom": 3.7, "centre_eV": -3.58, "lower_mark_eV": -6.2, "upper_mark_eV": -0.3}, "O 2p": {"electrons_per_atom": 4.9, "centre_eV": -3.74, "lower_mark_eV": -5.8, "upper_mark_eV": -1.9}}, "shares_within_0.3_eV_of_the_valence_band_top_percent": {"Mo 4d": 52, "O 2p": 41, "Hf 5d": 4, "the rest": 3}, "shares_within_0.3_eV_of_the_conduction_band_bottom_percent": {"Mo 4d": 67, "O 2p": 20, "Hf 5d": 10, "the rest": 3}, "shares_of_the_highest_filled_state_percent": {"Mo 4d": 48, "O 2p": 47, "Hf 5d": 3, "the rest": 3}, "shares_of_the_lowest_empty_state_percent": {"Mo 4d": 70, "O 2p": 16, "Hf 5d": 11, "the rest": 3}}, "ground_state": {"method": "r²SCAN+U", "program": "our DFT code", "energy_above_hull_meV_per_atom": 56, "magnetic_order": "antiferromagnetic"}, "notes_on_the_results": {"notes": ["The remaining notes are on the crystal's structure and ground state.", "The crystal's relaxation began in space group Cmmm with 6 atoms in the primitive cell, and didn't keep that symmetry.", "The electrons with a U may settle in several states, and this is the lowest that a search found in this cell.", "A U works against bonds between atoms of Mo or W, and favours moments in their place: in our tests with r²SCAN, it removed the pairs of MoO₂'s measured structure, and took the real La₂Mo₂O₇ from 9 to 67 meV per atom above the hull. Here such atoms have moments and lie near enough to bond, so those moments, the structure and any gap may be false, and the crystal may seem more stable than it is."]}, "run_times": {"this_property": ["Our DFT code, r²SCAN+U single point with density of states (12 atoms, 144 k-points, 1,224-point k-mesh for the density of states, spin-polarised): 53 s on 16 vCPUs (AMD EPYC)."]}}